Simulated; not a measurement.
{"material": "amorphous SiO₂/largely crystalline HfO₂ with an oxide layer of 50% Mg and 50% Sr, at 10.9×10¹⁴ cations/cm²", "family": "thinner and thicker dipole layers between amorphous silica and largely crystalline hafnia", "design": {"dopant": "Mg", "codopant": "Sr", "share": 50, "cations": 12}, "added_cations_1e14_per_cm2": {"Mg": 5.44, "Sr": 5.44}, "method": "Learned potentials made this structure. NEP89 quenched the two films, and PET-MAD relaxed them, and then, with every mass set to 25 u, melted the middle of the stack at 5000 K, held it at 3200 K for 4.5 ps, cooled it to 1400 K in 9 ps and then to 100 K, and relaxed it. r²SCAN at 500 eV (PAW, Γ point, dipole correction) then relaxed it for up to 12 steps, towards 0.12 eV/Å. Atoms tagged 0 stayed where the potentials put them, and those tagged 2 moved as one body. The undoped stacks' and crystalline oxides' values were calculated beforehand in the DFT code, with the same PAW files. A threshold shift is the vacuum step of a blank, which is the same stack with a layer of HfO₂, less this stack's. The blank's layer has as many cations as this one. What HSE06 adds to the blank is taken from a blank with eight. No cell was tested for whether bonds still join the silica to the hafnia.", "check_against_measurements": "At this dose the method failed its check. With La, Al and Y, mean shifts from the blank were 0.37 V off, where predicting no shift gives 0.29, though the three came out in the measured order. From the stack with no layer, which wasn't the check's zero, they were 0.20 V off. The measured values were interpolated or scaled from other doses, and the other elements and quantities are unchecked at this one. Measured with Mg alone, in other stacks: −0.2 V (Ritzenthaler et al., ICICDT 2015) and −0.5 V (Sato et al., VLSI Symposium 2008), both at unknown doses. Measured with Sr alone, in other stacks: the most negative of five caps of unknown dose (Kirsch et al., Applied Physics Letters, 2008), whose shifts were 0.25 to 0.6 V in size (Sivasubramani et al., VLSI Symposium 2007).", "limits": "There is no silicon channel, gate metal or fixed charge, and the layer was put at the interface by hand. The potentials have no explicit long-range electrostatics. PET-MAD's energies favour large dipoles more than r²SCAN's do, so it probably exaggerates differences between layers. The slab's free faces can set its gap. The melt's height is fixed by an assumed volume for each oxide, which the added thickness mostly repeats.", "note": "This is one small glass. Its step scatters from glass to glass by 0.6 to 1.2 V, depending on the layer, so only the mean of many is a prediction. A state's shares are as the DFT code divides it among the atoms, and another division would give other shares.", "zero_of_the_shifts": "The blank only adds HfO₂ to HfO₂, which should shift nothing, yet its vacuum step lies 0.41 ± 0.05 V from that of the stack with no layer, for an unknown cause. So the zero of these shifts is unsure by about that much, and those from the blank were mostly more negative than the measured ones.", "threshold_shift_of_all_cells_V": {"mean": -1.234, "standard_error": 0.091, "cells": 128, "mean_from_the_stack_with_no_layer": -0.824}, "r2SCAN": {"vacuum_step_hafnia_less_silica_eV": 1.935, "slab_gap_eV": 1.429, "highest_filled_state_shares": {"Si": 0.0, "O": 0.94, "Hf": 0.04, "Mg": 0.01, "Sr": 0.0}, "lowest_empty_state_shares": {"Si": 0.39, "O": 0.59, "Hf": 0.0, "Mg": 0.01, "Sr": 0.01}, "threshold_shift_V": -4.05, "largest_force_left_eV_per_angstrom": 0.083, "dopants": {"Mg": {"effective_coordination_number": 4.11, "oxygen_bond_angstrom": 1.994, "share_of_its_oxygens_on_Si": 0.62, "share_of_its_oxygens_on_Hf": 0.48}, "Sr": {"effective_coordination_number": 4.96, "oxygen_bond_angstrom": 2.504, "share_of_its_oxygens_on_Si": 0.66, "share_of_its_oxygens_on_Hf": 0.52}}, "Si_O_Si_bridges": 37, "oxygens_on_one_Si": 21, "O_O_bonds": 0}, "structure_from_the_learned_potentials": {"cell_angstrom": [10.5, 10.5, 30.0], "elements": "Si O Si O Si O Si Si O O O Si O Si O O O Si O O O O Si O Si O O O O Si O O O O O O Si Si Si Si Si O O O O O Si O O O O O O O O O Si O O O Si Si O O O Si O Si O O Si Si O O Hf Hf O O Hf O Hf O O O O Hf Hf O Hf O Hf O O Hf O O O O O Hf O Hf O O O O Hf O O O O Hf O O Hf O O Hf Hf O O Hf O Hf Hf O Hf O O O Hf O O O Hf O O O O O O Hf Hf O Mg O Mg O Mg O Sr O O O Mg Sr O O O O Sr Mg Sr O Sr O Sr Mg", "tags": "010100001111110111111101100110010010111010000111100000100001010011010010121221122121122112221112211121211111221211112211122212121221221222121222111111111111111111111111", "positions_angstrom": [[3.743, 9.258, 7.468], [6.408, 3.983, 12.869], [0.996, 9.025, 6.626], [4.754, 2.382, 11.409], [5.669, 6.847, 7.634], [3.729, 0.395, 7.681], [1.188, 6.043, 6.307], [9.689, 3.949, 6.075], [1.006, 8.06, 10.565], [7.641, 6.166, 15.242], [8.876, 4.066, 11.997], [8.726, 1.128, 9.469], [1.882, 0.053, 10.253], [10.364, 4.722, 11.685], [6.398, 7.084, 9.059], [10.017, 8.821, 12.758], [3.82, 3.477, 13.628], [4.182, 7.408, 14.055], [0.152, 4.483, 10.084], [9.099, 0.93, 10.934], [9.51, 3.717, 16.069], [1.083, 0.994, 13.465], [3.985, 4.706, 6.428], [8.113, 0.452, 13.681], [1.687, 1.061, 14.977], [5.349, 4.508, 5.502], [6.988, 3.467, 7.336], [6.766, 3.559, 10.289], [8.358, 8.985, 18.81], [10.188, 5.199, 8.741], [9.614, 4.097, 7.703], [0.422, 10.165, 18.44], [8.946, 6.193, 9.026], [3.477, 3.138, 6.667], [10.196, 6.321, 11.965], [4.702, 2.614, 8.748], [5.134, 2.877, 12.961], [10.13, 7.88, 11.471], [5.101, 3.392, 10.127], [4.295, 1.884, 7.364], [7.333, 4.376, 11.583], [2.595, 9.152, 6.319], [4.532, 5.652, 7.679], [8.241, 4.316, 5.37], [0.747, 9.041, 8.237], [4.335, 4.735, 10.406], [0.601, 3.974, 16.051], [8.652, 8.077, 10.644], [1.375, 2.538, 15.644], [8.18, 1.117, 6.332], [0.695, 7.567, 5.96], [9.844, 1.242, 8.341], [0.072, 10.287, 6.138], [0.232, 5.026, 5.489], [9.081, 0.364, 16.596], [2.716, 5.594, 5.903], [6.854, 4.629, 6.185], [5.634, 1.477, 6.552], [7.288, 1.22, 8.743], [7.256, 5.967, 11.197], [9.772, 1.103, 6.69], [6.96, 1.074, 14.623], [5.046, 8.304, 7.131], [3.22, 8.6, 8.861], [2.951, 6.669, 13.218], [7.801, 6.856, 9.944], [6.85, 6.189, 6.694], [1.707, 9.174, 9.545], [0.929, 5.877, 7.918], [10.278, 2.436, 5.892], [10.373, 9.98, 16.888], [7.044, 1.832, 7.246], [6.766, 1.422, 21.021], [2.994, 2.997, 22.617], [5.587, 1.511, 19.266], [1.745, 6.489, 24.204], [5.848, 4.744, 24.627], [1.702, 4.777, 20.335], [5.303, 8.126, 19.195], [0.598, 4.74, 24.63], [1.746, 2.992, 24.203], [5.947, 8.424, 17.082], [8.243, 2.991, 22.618], [4.131, 1.39, 20.867], [9.459, 2.955, 18.874], [9.657, 8.239, 23.099], [6.995, 2.992, 24.204], [1.157, 4.327, 17.533], [2.943, 3.027, 20.518], [0.601, 8.24, 24.624], [4.408, 8.244, 23.099], [5.522, 9.993, 22.814], [4.221, 4.784, 20.979], [5.507, 4.773, 19.222], [1.48, 7.701, 19.8], [0.6, 1.242, 24.626], [8.242, 6.495, 22.617], [9.32, 1.14, 20.965], [1.079, 4.015, 12.393], [4.41, 9.887, 16.421], [3.041, 4.745, 24.576], [7.987, 6.521, 20.501], [0.271, 6.488, 22.814], [1.543, 1.92, 19.84], [4.11, 6.378, 18.901], [7.672, 0.923, 18.722], [7.689, 10.06, 20.494], [9.444, 8.199, 20.95], [0.273, 2.992, 22.813], [2.992, 9.991, 22.616], [6.777, 8.093, 20.773], [9.658, 4.74, 23.1], [9.491, 6.256, 18.919], [6.927, 4.81, 20.73], [6.2, 6.42, 16.53], [4.074, 8.123, 20.907], [8.292, 1.245, 24.575], [1.744, 9.99, 24.201], [10.183, 8.155, 19.008], [6.769, 3.173, 18.899], [4.163, 3.164, 18.906], [9.658, 1.242, 23.1], [5.85, 1.242, 24.629], [6.994, 6.493, 24.202], [8.054, 2.909, 20.517], [3.042, 8.242, 24.574], [2.892, 6.488, 20.498], [3.042, 1.244, 24.569], [5.794, 10.014, 19.577], [8.289, 4.743, 24.572], [4.408, 4.743, 23.1], [9.445, 4.634, 20.977], [8.293, 8.242, 24.576], [8.242, 9.993, 22.618], [0.08, 4.586, 19.22], [5.522, 2.992, 22.815], [2.993, 6.492, 22.617], [5.851, 8.245, 24.626], [0.986, 10.282, 15.743], [0.269, 9.991, 22.814], [5.632, 4.659, 17.106], [4.41, 1.242, 23.098], [6.996, 9.992, 24.205], [5.521, 6.494, 22.812], [2.392, 4.819, 13.609], [4.771, 6.363, 15.14], [7.931, 4.22, 15.094], [5.031, 1.047, 17.373], [9.802, 0.332, 12.807], [5.274, 7.874, 12.947], [4.11, 6.952, 10.99], [1.156, 5.143, 15.066], [5.686, 1.569, 13.684], [6.409, 10.263, 15.453], [8.376, 2.237, 17.268], [7.444, 8.465, 13.854], [3.247, 0.83, 15.315], [3.524, 8.602, 14.954], [10.251, 8.346, 16.841], [7.279, 2.389, 15.529], [1.184, 7.681, 14.942], [10.346, 1.279, 19.363], [2.237, 1.954, 11.594], [3.706, 9.177, 18.104], [3.961, 3.022, 16.41], [6.678, 6.492, 18.729], [2.554, 10.04, 20.137], [7.409, 9.964, 17.366]]}, "structure_after_r2SCAN": {"cell_angstrom": [10.5, 10.5, 30.0], "elements": "Si O Si O Si O Si Si O O O Si O Si O O O Si O O O O Si O Si O O O O Si O O O O O O Si Si Si Si Si O O O O O Si O O O O O O O O O Si O O O Si Si O O O Si O Si O O Si Si O O Hf Hf O O Hf O Hf O O O O Hf Hf O Hf O Hf O O Hf O O O O O Hf O Hf O O O O Hf O O O O Hf O O Hf O O Hf Hf O O Hf O Hf Hf O Hf O O O Hf O O O Hf O O O O O O Hf Hf O Mg O Mg O Mg O Sr O O O Mg Sr O O O O Sr Mg Sr O Sr O Sr Mg", "tags": "010100001111110111111101100110010010111010000111100000100001010011010010121221122121122112221112211121211111221211112211122212121221221222121222111111111111111111111111", "positions_angstrom": [[3.743, 9.258, 7.468], [6.374, 3.886, 12.859], [0.996, 9.025, 6.626], [4.649, 2.431, 11.352], [5.669, 6.847, 7.634], [3.729, 0.395, 7.681], [1.188, 6.043, 6.307], [9.689, 3.949, 6.075], [0.964, 8.035, 10.55], [7.205, 6.061, 15.173], [8.867, 3.965, 11.917], [8.721, 1.104, 9.469], [1.897, 0.03, 10.238], [10.354, 4.636, 11.661], [6.398, 7.084, 9.059], [9.962, 8.71, 12.778], [3.749, 3.418, 13.609], [3.878, 7.276, 13.98], [0.161, 4.454, 10.051], [9.081, 0.826, 10.918], [9.174, 3.623, 15.878], [0.796, 0.904, 13.423], [3.985, 4.706, 6.428], [7.871, 0.259, 13.608], [1.352, 0.947, 14.944], [5.349, 4.508, 5.502], [6.988, 3.467, 7.336], [6.747, 3.51, 10.281], [7.93, 8.751, 18.648], [10.188, 5.199, 8.741], [9.614, 4.097, 7.703], [-0.008, 9.904, 18.317], [8.946, 6.193, 9.026], [3.477, 3.138, 6.667], [10.165, 6.24, 11.92], [4.702, 2.614, 8.748], [5.054, 2.822, 12.92], [10.095, 7.81, 11.475], [5.081, 3.418, 10.11], [4.295, 1.884, 7.364], [7.318, 4.304, 11.586], [2.595, 9.152, 6.319], [4.532, 5.652, 7.679], [8.241, 4.316, 5.37], [0.747, 9.041, 8.237], [4.396, 4.81, 10.304], [0.262, 3.881, 15.921], [8.629, 8.047, 10.637], [1.07, 2.437, 15.577], [8.18, 1.117, 6.332], [0.695, 7.567, 5.96], [9.844, 1.242, 8.341], [0.072, 10.287, 6.138], [0.232, 5.026, 5.489], [8.681, 0.192, 16.475], [2.716, 5.594, 5.903], [6.854, 4.629, 6.185], [5.634, 1.477, 6.552], [7.288, 1.22, 8.743], [7.264, 5.9, 11.199], [9.772, 1.103, 6.69], [6.695, 0.878, 14.527], [5.046, 8.304, 7.131], [3.22, 8.6, 8.861], [2.694, 6.588, 13.044], [7.785, 6.817, 9.962], [6.85, 6.189, 6.694], [1.692, 9.15, 9.556], [0.929, 5.877, 7.918], [10.278, 2.436, 5.892], [9.963, 9.793, 16.76], [7.044, 1.832, 7.246], [6.346, 1.174, 20.892], [2.566, 2.74, 22.455], [5.168, 1.277, 19.17], [1.317, 6.232, 24.042], [5.42, 4.486, 24.465], [1.283, 4.51, 20.203], [4.88, 7.907, 19.087], [0.171, 4.483, 24.468], [1.318, 2.734, 24.041], [5.529, 8.252, 16.933], [7.815, 2.734, 22.456], [3.702, 1.128, 20.692], [9.081, 2.758, 18.712], [9.229, 7.982, 22.937], [6.567, 2.734, 24.042], [0.764, 4.254, 17.41], [2.514, 2.776, 20.361], [0.173, 7.983, 24.462], [3.98, 7.986, 22.937], [5.094, 9.736, 22.652], [3.804, 4.538, 20.795], [5.109, 4.536, 19.094], [1.043, 7.379, 19.568], [0.172, 0.985, 24.464], [7.814, 6.237, 22.455], [8.916, 0.888, 20.808], [1.076, 3.916, 12.333], [4.049, 9.712, 16.318], [2.614, 4.488, 24.414], [7.558, 6.287, 20.362], [-0.157, 6.231, 22.652], [1.142, 1.659, 19.647], [3.697, 6.13, 18.705], [7.34, 0.737, 18.648], [7.298, 9.824, 20.369], [9.03, 7.944, 20.768], [-0.155, 2.735, 22.651], [2.564, 9.734, 22.454], [6.345, 7.856, 20.638], [9.23, 4.482, 22.938], [9.013, 6.024, 18.729], [6.494, 4.58, 20.582], [5.754, 6.245, 16.445], [3.627, 7.878, 20.724], [7.864, 0.988, 24.413], [1.316, 9.733, 24.039], [9.741, 7.897, 18.836], [6.353, 2.929, 18.772], [3.756, 2.931, 18.745], [9.23, 0.985, 22.938], [5.422, 0.984, 24.467], [6.566, 6.235, 24.04], [7.655, 2.648, 20.368], [2.614, 7.984, 24.412], [2.472, 6.216, 20.326], [2.614, 0.986, 24.407], [5.441, 9.783, 19.371], [7.861, 4.486, 24.41], [3.98, 4.486, 22.938], [9.009, 4.406, 20.811], [7.865, 7.985, 24.414], [7.814, 9.736, 22.456], [-0.344, 4.402, 19.087], [5.094, 2.735, 22.653], [2.565, 6.235, 22.455], [5.423, 7.987, 24.464], [0.638, 10.177, 15.696], [-0.159, 9.734, 22.652], [5.424, 4.391, 16.894], [3.982, 0.984, 22.936], [6.568, 9.735, 24.043], [5.093, 6.237, 22.65], [2.297, 4.752, 13.637], [4.258, 6.154, 15.088], [7.452, 4.095, 15.19], [4.756, 0.842, 17.224], [9.582, 0.197, 12.818], [5.084, 7.691, 12.976], [3.932, 6.944, 10.979], [0.876, 5.023, 14.932], [5.502, 1.412, 13.502], [6.09, 10.073, 15.308], [7.958, 2.037, 17.196], [7.246, 8.281, 13.955], [2.922, 0.703, 15.188], [3.191, 8.498, 14.794], [9.805, 8.175, 16.609], [6.947, 2.192, 15.444], [0.881, 7.534, 14.863], [9.926, 1.055, 19.2], [2.207, 1.795, 11.773], [3.282, 9.011, 17.96], [3.677, 2.822, 16.307], [6.235, 6.281, 18.585], [2.079, 9.784, 20.019], [6.978, 9.806, 17.293]]}, "run_times": ["melt and quench of 2 cells with the learned potential PET-MAD, 64 runs (168 atoms): 3,238 to 5,884 s each on 4 vCPUs (AMD EPYC, Intel Xeon).", "r²SCAN relaxation, 128 runs (168 atoms): 125 to 979 s each on 16 vCPUs (AMD EPYC, Intel Xeon).", "HSE06 single point, 4 runs (168 atoms): 448 to 914 s each on 16 vCPUs (AMD EPYC, Intel Xeon)."]}